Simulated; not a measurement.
{"formula": "Ba2YIrO6", "space_group": "Fm-3m", "property": "magnetic moments under pressure", "method": {"name": "r²SCAN, from cells of slightly less and more volume with the shape and atoms relaxed, at 0 K", "program": "dft", "known_error": "In our tests of r²SCAN on three strongly magnetic metals, the net moment's fall with pressure was within 12% of the measured one in two of them, but three times too small in YFe₂, and in 29 crystals whose d ln m/d ln V was 1 or more, another meta-GGA found no magnetic order in half, and typically differed by a factor of two in the rest."}, "notes": ["The values leave out spin–orbit coupling.", "The remaining notes are on the crystal's structure and ground state.", "Without a U, r²SCAN can turn an insulating oxide or halide with moments into a metal.", "The magnetic orders were compared without spin–orbit coupling, which is strong on Ir, and can change which is lowest.", "r²SCAN can give a metal moments that are too large, or that the real one lacks, and can choose the wrong order."], "caution": "The crystal's structure or ground state is in some doubt; see the notes after the results.", "structure": {"cell": {"a": 8.355}, "sites": [["Ba", "8c", 0.25, 0.25, 0.25], ["Y", "4a", 0, 0, 0], ["Ir", "4b", 0.5, 0.5, 0.5], ["O", "24e", 0.2649, 0, 0]], "relaxed_in": "r²SCAN", "starting_structure": "a calculated one from the Materials Project"}, "values": {"log_moment_slope_with_log_volume": 0.08, "hydrostatic_bulk_modulus_GPa": 152}, "ground_state": {"method": "r²SCAN", "program": "dft", "energy_above_hull_meV_per_atom": 0, "magnetic_order": "ferromagnetic"}, "notes_on_the_results": {"notes": ["With 2% less and more volume (steps of 0.02 in ln V), and the shape and atoms relaxed, in the same magnetic order, the pressure changes by +3.19 and −2.91 GPa, which is a bulk modulus of 152 GPa.", "The integral of the spin density's size, which is 0.21 μB per atom, changes by −0.16% when squeezed and by +0.16% when stretched, so d ln m/d ln V is 0.08. The net moment doesn't change.", "The remaining notes are on the crystal's structure and ground state.", "The Ir ions lie on a symmetry axis and, by a rough count from the net moment, may have their d level partly filled. Uniform strains that split it led to no clearly lower state, but no run started from a Jahn–Teller distortion that alternates from ion to ion. So r²SCAN could have missed a gap that needs such a distortion, or an order of the orbitals or charges.", "By the formula's charges, its Ir has four 5d electrons, and in an octahedron spin–orbit coupling usually leaves such an ion with no moment (J = 0). So the real crystal may well have no moments on Ir, and no order of them. In our tests K₂OsBr₆ and Ba₂YIrO₆ kept their moments even with the coupling, though both are really non-magnetic (Warzanowski et al., doi:10.1103/PhysRevB.108.125120, 2023; and Hammerath et al., arXiv:1707.06027, 2017)."]}, "run_times": {"this_property": ["r²SCAN relaxation in a fixed cell, 3 runs (10 atoms, 9×9×9 k-mesh, spin-polarised): from 12 s (3 steps) to 18 s (2 steps) on 16 vCPUs, summing to 45 s."]}}